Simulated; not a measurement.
{"formula": "Li2TlF5", "space_group": "Cmcm", "property": "Bader charges", "method": {"name": "r²SCAN, with Bader's analysis of the density", "program": "our DFT code", "known_error": "In our tests on over 100 crystals, our DFT code's and VASP's mean charges of an element differed by 0.01 e in the median, and by about 0.3 e at most, in perchlorates, where our DFT code's match a calculation with all the electrons."}, "notes": ["A Bader charge is not an oxidation state: in a salt it's usually smaller, and in an alloy it also counts how the atoms share the space.", "Our own script averages the atoms' charges, and gives any maximum of the density on a bond between two like atoms of a non-metal or metalloid to those atoms.", "The values leave out spin–orbit coupling.", "The remaining notes are on the crystal's structure and ground state.", "The gap of a halide in r²SCAN is typically 25 to 35% too narrow, by our tests."], "structure": {"cell": {"a": 4.079, "b": 10, "c": 10.49}, "sites": [["Li", "8f", 0, 0.1344, 0.0499], ["Tl", "4c", 0, 0.8012, 0.25], ["F", "4c", 0, 0.218, 0.25], ["F", "8f", 0, 0.0435, 0.6129], ["F", "8f", 0, 0.3094, 0.5718]], "relaxed_in": "r²SCAN", "starting_structure": "a calculated one from the Alexandria database"}, "values": {"mean_charges_e": {"Li": 0.92, "Tl": 1.94, "F": -0.76}, "mean_basin_volumes_Å3": {"Li": 3.1, "Tl": 16.0, "F": 16.2}}, "ground_state": {"method": "r²SCAN", "program": "our DFT code", "energy_above_hull_meV_per_atom": 82, "magnetic_order": "none"}, "notes_on_the_results": {"notes": ["The basins leave out 4% of the cell, where the density is under 0.001 electrons per bohr³."]}, "run_times": {"this_property": ["Our DFT code, r²SCAN single point with Bader charges (16 atoms, 180 k-points): 25 s on 4 vCPUs (Intel Xeon)."]}}